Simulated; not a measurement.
{"formula": "Bi2Te3", "space_group": "R-3m", "property": "a dopant's or impurity's charge states, levels and formation energy", "of": {"defect": "interstitial Li"}, "series": ["Guests between the atoms in Bi2Te3 (R-3m)", "Li between the atoms in different crystals"], "results": {"r²SCAN+rVV10": {"method": {"name": "r²SCAN+rVV10 supercell at one k-point, searched from several starting structures in PBEsol, corrected for its size, and set against HSE06's band edges, with the energies of the states that are stable or nearly so from a larger supercell of 95 atoms at four k-points", "program": "VASP 6.6.1 for the supercells and the alignment of the band edges, and our DFT code for the host's permittivities, gap in HSE06 and competing phases, with our own scripts for the search, the relaxations and the size correction", "known_error": "As it's run here, against 10 measured levels of interstitials (all in Si or Ge), this method was 0.08 eV off on average, or 7% of the gap (18% at worst), where guessing mid-gap is 27% off. Any that it didn't find in the gap (2) count as at its edge. That passed our mark. For impurities of all sorts it missed our pass mark in Ge, since it lacked over a fifth of the levels and it often mistook the change from one guest to another: 29 levels were 24% of the gap off on average, and mostly too high. The tests of the method as it's run here weren't blind: the calculation, and our rules for which values count, were refined after results on those cases had been seen, though nothing was fitted to them. Formation energies were checked only for 8 interstitial 3d metals in Si, and were 0.43 eV (16%) from measured ones on average, and mostly too low.", "formation_energies": "They are VASP's, all lowered by 0.01 eV, which is our DFT code's difference from it on single points at a charge of +1, each with its own elements. That is because VASP's PAW files here are lighter."}, "values": {"host_band_gap_in_HSE06_eV": 0.84, "stable_charges": [1, 0], "transition_levels": [{"charges": "+1/0", "rests_on": "a hydrogen-like model with r²SCAN's band mass", "above_valence_band_eV": 0.84, "below_conduction_band_eV": 0.0, "kind": "shallow donor"}], "formation_energy_with_fermi_level_at_valence_band_top_eV": {"+1": -0.29, "0": 0.56}, "formation_energy_with_fermi_level_in_mid_gap_eV": 0.14, "growth_for_these_energies": {"favours_the_defect": "most", "chemical_potentials_from_elements_at_0_K_eV": {"Li": -1.54}, "in_equilibrium_with": ["solid Bi₈Te₇ from the Materials Project", "solid Li₂Te from the Materials Project"]}}, "bader_charges": {"method": "Bader's partition of r²SCAN+rVV10's density in our DFT code, on VASP's structures and spins, in units of e. They are usually much smaller than formal charges.", "by_the_cell's_charge": {"+1": {"guest": 0.89, "nearest_neighbours": [{"element": "Bi", "count": 2, "mean_charge": 0.74, "in_the_perfect_crystal": 0.74}, {"element": "Te", "count": 6, "mean_charge": -0.53, "in_the_perfect_crystal": -0.42}]}}}, "second_code": {"method": "Our DFT code repeated the stable states in r²SCAN+rVV10 as single points on VASP's structures and spins, with its own PAW files and its own energies of the elements. It then searched each for a lower electronic state, with the spin free and the atoms held. The structures, the band edges, any change in a larger supercell and any hydrogen-like estimate are taken from the first calculation, so those aren't checked.", "formation_energy_from_the_elements_in_mid_gap": {"VASP_eV": -1.4, "dft_eV": -1.41, "difference_as_percent": -0.4}, "search_by_charge": {"+1": "It found no state more than 0.05 eV lower."}}}, "HSE06": {"method": {"name": "HSE06 supercell at one k-point, with the atoms relaxed from where r²SCAN+rVV10 left them after a search in PBEsol, and corrected for its size, with r²SCAN+rVV10's changes of energy in a larger supercell of 95 atoms at four k-points", "program": "Our DFT code, after the semilocal runs in VASP 6.6.1, with our own scripts for the search, the relaxations and the size correction", "known_error": "As it's run here, against 9 measured levels of interstitials (all in Si or Ge), this method was 0.13 eV off on average, or 12% of the gap (28% at worst), where guessing mid-gap is 26% off. Any that it didn't find in the gap (2) count as at its edge. That missed our pass mark, since it lacked over a fifth of the levels. It gave no value for 1 more. For impurities of all sorts it missed our pass mark in Ge, since it lacked over a fifth of the levels and it often mistook the change from one guest to another: 30 levels were 24% of the gap off on average, and mostly too high. The tests of the method as it's run here weren't blind: the calculation, and our rules for which values count, were refined after results on those cases had been seen, though nothing was fitted to them."}, "values": {"host_band_gap_eV": 0.86, "stable_charges": [1, 0], "transition_levels": [{"charges": "+1/0", "rests_on": "a hydrogen-like model with r²SCAN's band mass", "above_valence_band_eV": 0.86, "below_conduction_band_eV": 0.0, "kind": "shallow donor"}]}}, "DD-RSH-CAM": {"method": {"name": "DD-RSH-CAM supercell at one k-point, with the atoms relaxed from where r²SCAN+rVV10 left them after a search in PBEsol, and corrected for its size, with r²SCAN+rVV10's changes of energy in a larger supercell of 95 atoms at four k-points", "program": "Our DFT code, after the semilocal runs in VASP 6.6.1, with our own scripts for the search, the relaxations and the size correction", "known_error": "As it's run here, against 9 measured levels of interstitials (all in Si or Ge), this method was 0.23 eV off on average, or 20% of the gap (54% at worst), and mostly too high, where guessing mid-gap is 26% off. Any that it didn't find in the gap (2) count as at its edge. That missed our pass mark, since it lacked over a fifth of the levels. It gave no value for 1 more. For impurities of all sorts it missed our pass mark in Ge, since it lacked over a fifth of the levels and it often mistook the change from one guest to another: 30 levels were 23% of the gap off on average, and mostly too high. The tests of the method as it's run here weren't blind: the calculation, and our rules for which values count, were refined after results on those cases had been seen, though nothing was fitted to them."}, "values": {"host_band_gap_eV": 0.7, "stable_charges": [1, 0], "transition_levels": [{"charges": "+1/0", "rests_on": "a hydrogen-like model with r²SCAN's band mass", "above_valence_band_eV": 0.7, "below_conduction_band_eV": 0.0, "kind": "shallow donor"}]}}}, "agreement": "The functionals r²SCAN+rVV10, HSE06 and DD-RSH-CAM agree that this defect can turn positive (a donor level), and that it is stable at a charge of +1 and 0. A level counts here however deep it is, and needn't dope the crystal. The one level that can be compared is (+1/0): r²SCAN+rVV10, HSE06 and DD-RSH-CAM make it shallow by the same hydrogen-like model, and differ by under 1% of the gap. These results aren't independent: the hybrids start from r²SCAN+rVV10's structures and spins, or from each other's, and try no other charge, and r²SCAN+rVV10 takes HSE06's band edges.", "formation_energy_from_the_elements_in_mid_gap": {"about": "The guest comes from its element at 0 K, and any atom that it replaces returns to its own, so no compound limits their chemical potentials. The Fermi level is in the middle of HSE06's gap, and each method has its own lowest charge there. The elements have r²SCAN's structures and magnetic orders in each method, but for weak moments and moves worth under 0.05 eV, and any change that r²SCAN found in a larger supercell is added in each. Unless it's noted otherwise, the r²SCAN and rev-vdW-DF2 values are VASP's, shifted by our DFT code's difference from it on single points in r²SCAN. The HSE06 value comes from the same code and supercells as its levels, with no dispersion forces. The rev-vdW-DF2 value comes from single points in VASP on r²SCAN's structures and spins, at each charge within 0.5 eV of the lowest in r²SCAN. HSE06's and rev-vdW-DF2's formation energies haven't been checked against measurements.", "r²SCAN+rVV10": {"program": "VASP, shifted towards our DFT code", "charge": 1, "energy_eV": -1.41}, "HSE06": {"program": "our DFT code", "charge": 1, "energy_eV": -1.39, "by_charge_with_fermi_level_at_valence_band_top_eV": {"+1": -1.82}}, "rev-vdW-DF2": {"program": "VASP, shifted towards our DFT code", "charge": 1, "energy_eV": -1.29}, "agreement": {"on_the_sign": "they agree", "spread_eV": 0.12, "spread_as_percent_of_the_mean_size": 9}}, "explaining_quantities": {"about": "These are for the first supercell, and the charges that came out stable, except those whose energy is only an estimate. Each functional relaxes from the last one's structure, and stops once it's predicted to gain under 8 meV more (16 in r²SCAN, after its first step), so distances may be a few hundredths of an Å off its own minimum, or still the last one's. One k-point can split bonds that should be equal, by as much as 6% for a soft centre in a narrow gap, and so a splitting of that size doesn't show a real distortion. A guest's move off its site may be false too. Orbitals are Kohn–Sham ones at the supercell's one k-point, which misses the band edges, and count from that functional's own valence-band top with no correction for the cell's charge, so they aren't transition levels. The nearest atoms needn't all be bonded.", "host_band_edges_on_r²SCAN+rVV10's_structure_with_the_mean_potentials_aligned": {"r²SCAN+rVV10": {"valence_band_top_eV": 0.0, "conduction_band_bottom_eV": 0.66}, "HSE06": {"valence_band_top_eV": -0.18, "conduction_band_bottom_eV": 0.66}}, "host_static_permittivity_in_r²SCAN_principal_values": [23.5, 102.9, 102.9], "r²SCAN+rVV10": {"moments_and_shares": "within VASP's atomic spheres", "by_charge": {"+1": {"no_atom_moved_in_this_functional": true, "nearest_atoms_Å": {"Te": [2.92, 2.92, 2.94, 2.95, 2.97, 2.98], "Bi": [3.32, 3.32]}, "largest_move_of_a_host_atom_Å": 0.15, "the_cell's_moment_μB": 0, "highest_filled_orbital": {"eV": -0.32, "percent_on_the_guest": 0}, "lowest_empty_orbital": {"eV": 1.15, "percent_on_the_guest": 0}}}}, "HSE06": {"moments_and_shares": "Hirshfeld's and Voronoi's, in our DFT code", "by_charge": {"+1": {"nearest_atoms_Å": {"Te": [2.93, 2.93, 2.94, 2.95, 2.97, 2.98], "Bi": [3.33, 3.34]}, "largest_move_of_a_host_atom_Å": 0.16, "the_cell's_moment_μB": 0, "highest_filled_orbital": {"eV": -0.3, "percent_on_the_guest": 0}, "lowest_empty_orbital": {"eV": 1.43, "percent_on_the_guest": 1}}}}, "DD-RSH-CAM": {"moments_and_shares": "Hirshfeld's and Voronoi's, in our DFT code", "by_charge": {"+1": {"no_atom_moved_in_this_functional": true, "nearest_atoms_Å": {"Te": [2.92, 2.92, 2.94, 2.95, 2.97, 2.98], "Bi": [3.32, 3.32]}, "largest_move_of_a_host_atom_Å": 0.15, "the_cell's_moment_μB": 0, "highest_filled_orbital": {"eV": -0.34, "percent_on_the_guest": 0}, "lowest_empty_orbital": {"eV": 1.25, "percent_on_the_guest": 1}}}}}, "structure": {"host": {"relaxed_in": "r²SCAN+rVV10", "relaxed_by": "our DFT code", "cell": {"a": 4.395, "c": 31.38}, "sites": [["Bi", "6c", 0, 0, 0.3984], ["Te", "3a", 0, 0, 0], ["Te", "6c", 0, 0, 0.2137]], "starting_structure": "a measured one from the Crystallography Open Database"}, "defect_in_r²SCAN+rVV10": {"supercell_vectors_Å": [[-10.987, 3.806, 0.0], [-2.197, 6.344, -10.46], [-2.197, -8.881, -10.46]], "the_16_nearest_atoms_from_the_guest_by_charge_Å": {"+1": [["Te", 0.01, -2.5, 1.5], ["Te", -0.01, 2.51, -1.5], ["Te", 2.17, -1.33, -1.47], ["Te", -2.17, 1.33, 1.48], ["Te", 2.24, 1.3, 1.46], ["Te", -2.25, -1.3, -1.46], ["Bi", -0.02, -0.02, -3.32], ["Bi", 0.02, 0.02, 3.32], ["Te", 4.38, 2.49, -1.4], ["Te", -4.39, -2.49, 1.41], ["Te", 4.42, -2.49, 1.42], ["Te", -4.42, 2.5, -1.42], ["Te", 0.03, 5.13, 1.41], ["Te", -0.03, -5.13, -1.41], ["Bi", 4.39, 0.0, -3.15], ["Bi", -4.4, 0.01, 3.16]]}}}, "notes": {"on all the methods": ["Charges from +1 to −1 were calculated, in a supercell of 50 atoms whose images lie 11.6 Å apart. There, at one mean-value k-point, away from Γ, VASP relaxed 37 defect structures with PBEsol, and then, with r²SCAN+rVV10, the best at each charge that the defect held. A relaxation stops, often at its first step in the second functional, once it is predicted to gain under 4 meV more in the first or 8 meV in the second (16 after its first step), and that gain is counted. One that runs out of steps may have up to 50 meV left. The size correction (after Kumagai and Oba) uses a static permittivity of 23 to 103 by axis. Of the structures in PBEsol, 24 began from random places, at a charge of +1. An earlier best structure at each such charge was also relaxed further in PBEsol, towards a tolerance of 0.2 meV. Where PBEsol left other forms near the best there, the lowest few were relaxed in r²SCAN+rVV10 too. Last, one in PBEsol began from the best structure of a nearby charge. That stage found no clearly lower state that is counted.", "Only its likeliest places and some random ones were calculated, so a lower one may have been missed.", "A guest that takes a host atom's site, and leaves that atom between the others, can count as this defect too, but the search often misses such forms. The values aren't compared with those of the two as separate defects, which may cost less.", "Only the nearest neighbours are listed, so longer bonds may be left out.", "Every value leaves out spin–orbit coupling, which in r²SCAN+rVV10 narrows the host's gap by 0.60 eV (88%).", "The host was relaxed with its symmetry kept. On a coarser k-mesh that both codes took, VASP's gap with the supercell's PAW files differs from our DFT code's in HSE06 by −0.060 eV (−7.1%), and in DD-RSH-CAM by −0.023 eV (−3.4%). The conduction-band bottom is set by our DFT code's gap, so depths below it from VASP's cells would change by as much against VASP's own.", "DD-RSH-CAM's share of exact exchange comes from the electronic permittivity in r²SCAN, and wasn't made self-consistent. Fitted to the screening in the random-phase approximation on r²SCAN's bands, its inverse range is 1.16 Å⁻¹.", "Spin–orbit coupling closes the host's gap in r²SCAN, or nearly does, and may invert its bands, so that gap's change may understate how far the edges move.", "The search can still miss a lower structure. In 91 settled defects of a random sample, twelve further random starting structures at each charge that they held lowered the least energy at some Fermi level by over 0.1 eV in 11, in r²SCAN's first supercell. The median of those falls was 0.4 eV (17% of the gap), and the largest 1.9 eV. Counting unstable charges too, 27 of 424 states fell by over 0.1 eV. This record's search had one more round than was tested there, and how often that still misses a structure wasn't measured.", "To scale any error here, 0.1 eV is 12% of this crystal's gap in HSE06. The tests and other runs of ours that the methods' notes cite mostly used earlier builds of the programs."], "on r²SCAN+rVV10": ["Aligned by the mean electrostatic potential, HSE06's valence-band top lies 0.18 eV below r²SCAN+rVV10's, and its conduction-band bottom level with r²SCAN+rVV10's, whose gap is 0.66 eV with the supercell's settings. Unless it is said below, a deep level stays put while those edges move, so its depth changes by that edge's shift.", "With r²SCAN+rVV10, VASP also relaxed the states that are stable or nearly so in a larger supercell, of 95 atoms whose images lie 15.2 Å apart, and corrected them likewise. That changed their energies by 0.00 eV at +1. In that cell they and the perfect crystal were last relaxed with four k-points in place of one, which by itself changed their energies by up to 0.01 eV. The results include those changes, while the structures are the first cell's. Any other charge takes the change of the nearest one that was repeated. Counting from the valence-band top, the first cell alone gave (+1/0) shallow, under 0.01 eV from the conduction-band bottom by a hydrogen-like model.", "The level (+1/0) is shallow: no deeper state of its electron was found by a search that began in PBEsol, and a hydrogen-like model with a calculated band mass of 0.18 free-electron masses binds it by under 0.01 eV.", "At a charge of +1, it has 6 Te at 2.92 to 2.98 Å and 2 Bi at 3.32 Å.", "From its element at 0 K, whatever else that would form, it costs 1.54 eV less.", "With the Fermi level at the valence-band top, the formation energy is 2.56 eV at a charge of −1. By these runs that charge is never stable, and in a larger cell the defect may not keep it.", "With the Fermi level less than 0.29 eV above the valence-band top its energy is below zero, so it would form until it had pushed the Fermi level back.", "The chemical potentials rest on energies at 0 K in r²SCAN+rVV10, by our DFT code, of the elements, the host and any competing phases, each relaxed within its symmetry and searched for lower magnetic states in small cells. Those phases were picked from lists of known and predicted crystals by earlier calculations and learned potentials' estimates, so one may have been missed. Unmeasured cells that seem to be only the host with a little of the guest weren't counted.", "The potentials depend on a compound of which our lists have no measured structure. If it isn't really so stable, the defect would usually cost less."], "on HSE06": ["Our DFT code then relaxed the perfect cell and three of the defect's structures in HSE06, on the same lattice but without dispersion forces. The perfect cell's atoms moved by up to 0.03 Å, which gained 0.03 eV, and the defect's structures were given the same moves beforehand. The valence-band top and the gap of 0.86 eV are HSE06's by our DFT code for the crystal's own cell, whose atoms were relaxed likewise, but on a k-mesh and with its symmetry kept. That widened the gap by 0.02 eV.", "At each structure's end our DFT code searched for a lower electronic state, with the net spin free. The atoms were held in that search, so it can miss a state that is lower only once they have moved. For the states that count it found none more than 0.03 eV lower.", "With r²SCAN+rVV10, VASP also relaxed the states that are stable or nearly so in a larger supercell, of 95 atoms whose images lie 15.2 Å apart, and corrected them likewise. That changed their energies by 0.00 eV at +1. In that cell they and the perfect crystal were last relaxed with four k-points in place of one, which by itself changed their energies by up to 0.01 eV. HSE06 wasn't run in that cell, and its energies at those charges are given the same changes. Any other charge takes the change of the nearest one that was repeated.", "As the Fermi level rises through the gap, the defect's charge goes from +1 to 0. (+1/0) is shallow: no deeper state of its electron was found, and a hydrogen-like model with a calculated band mass of 0.18 free-electron masses binds it by under 0.01 eV. No negative state was found to be stable in the gap.", "Counting from the valence-band top, the study from r²SCAN+rVV10's energies, in HSE06's gap of 0.84 eV on r²SCAN's structure, has (+1/0) shallow, under 0.01 eV from the conduction-band bottom by a hydrogen-like model.", "At a charge of +1, it has 6 Te at 2.93 to 2.98 Å and 2 Bi at 3.33 Å.", "In HSE06 some of the charge is in a band at a charge of 0, so that state is left out.", "The defect's own relaxation in HSE06 gained 0.01 eV at +1 and 0.03 eV at −1.", "These further numbers aren't settled. A state at a charge of 0 isn't counted, since some of the charge is in a band. If it is counted, then by HSE06's own states, at +1, 0 and −1, (+1/0) lies 0.46 eV inside the conduction band. The energy of so spread an electron depends on the cell. At its one k-point, the perfect crystal's lowest empty level lies 0.58 eV above the conduction-band bottom, and the electron gains up to 0.07 eV by exchange with itself.", "A shallow level's depth isn't the hybrid's own, since the model takes the mass and permittivity that the study in r²SCAN used."], "on DD-RSH-CAM": ["Our DFT code then relaxed the perfect cell and three of the defect's structures in DD-RSH-CAM, on the same lattice but without dispersion forces. The perfect cell's atoms hardly moved. The valence-band top and the gap of 0.70 eV are DD-RSH-CAM's by our DFT code for the crystal's own cell, whose atoms were relaxed likewise, but on a k-mesh and with its symmetry kept. That hardly changed the gap. DD-RSH-CAM's share of exact exchange falls from 100% at short range to 4% at long range, which is the inverse of the crystal's electronic permittivity, and is half way between at 0.4 Å.", "At each structure's end our DFT code searched for a lower electronic state, with the net spin free. The atoms were held in that search, so it can miss a state that is lower only once they have moved. For the states that count it found none more than 0.03 eV lower.", "With r²SCAN+rVV10, VASP also relaxed the states that are stable or nearly so in a larger supercell, of 95 atoms whose images lie 15.2 Å apart, and corrected them likewise. That changed their energies by 0.00 eV at +1. In that cell they and the perfect crystal were last relaxed with four k-points in place of one, which by itself changed their energies by up to 0.01 eV. DD-RSH-CAM wasn't run in that cell, and its energies at those charges are given the same changes. Any other charge takes the change of the nearest one that was repeated.", "As the Fermi level rises through the gap, the defect's charge goes from +1 to 0. (+1/0) is shallow: no deeper state of its electron was found, and a hydrogen-like model with a calculated band mass of 0.18 free-electron masses binds it by under 0.01 eV. No negative state was found to be stable in the gap.", "Counting from the valence-band top, the study from r²SCAN+rVV10's energies, in HSE06's gap of 0.8 eV, has (+1/0) shallow, under 0.01 eV from the conduction-band bottom by a hydrogen-like model.", "At a charge of +1, it has 6 Te at 2.92 to 2.98 Å and 2 Bi at 3.32 Å.", "In DD-RSH-CAM some of the charge is in a band at a charge of 0, so that state is left out.", "The defect's own relaxation in DD-RSH-CAM gained 0.00 eV at +1 and 0.01 eV at −1.", "These further numbers aren't settled. A state at a charge of 0 isn't counted, since some of the charge is in a band. If it is counted, then by DD-RSH-CAM's own states, at +1, 0 and −1, (+1/0) lies 0.45 eV inside the conduction band. The energy of so spread an electron depends on the cell. At its one k-point, the perfect crystal's lowest empty level lies 0.57 eV above the conduction-band bottom, and the electron gains up to 0.07 eV by exchange with itself.", "A shallow level's depth isn't the hybrid's own, since the model takes the mass and permittivity that the study in r²SCAN used."]}, "run_times": ["HSE06 single point, with a search for lower states, in our DFT code (50 atoms): 454 s on 8 vCPUs (Intel Xeon).", "HSE06 relaxation, with a search for lower states, in our DFT code, 4 runs (50 to 51 atoms): 214 to 870 s each on 8 vCPUs (AMD EPYC, Intel Xeon).", "HSE06 band edges of the host in our DFT code, 2 runs (5 atoms): 8 to 13 s each on 16 vCPUs (AMD EPYC, Intel Xeon).", "HSE06 relaxation of the host's own cell in our DFT code (5 atoms): 56 s on 8 vCPUs (Intel Xeon).", "DD-RSH-CAM single point, with a search for lower states, in our DFT code (50 atoms): 578 s on 8 vCPUs (Intel Xeon).", "DD-RSH-CAM relaxation, with a search for lower states, in our DFT code, 4 runs (50 to 51 atoms): 166 to 537 s each on 8 vCPUs (AMD EPYC, Intel Xeon).", "DD-RSH-CAM band edges of the host in our DFT code (5 atoms): 8 s on 16 vCPUs (AMD EPYC).", "DD-RSH-CAM relaxation of the host's own cell in our DFT code (5 atoms): 15 s on 8 vCPUs (AMD EPYC).", "HSE06 single point of a reference in our DFT code (1 atoms): 7 s on 8 vCPUs (AMD EPYC).", "r²SCAN+rVV10 single point, with a search for lower states, in our DFT code, 2 runs (50 to 51 atoms): 70 to 136 s each on 8 vCPUs (Intel Xeon).", "r²SCAN+rVV10 single point of a reference in our DFT code (1 atoms): 7 s on 8 vCPUs (Intel Xeon)."]}